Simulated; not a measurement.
{"formula": "Cs2SnI6", "space_group": "Fm-3m", "property": "the gap and the moments in a hybrid functional", "method": {"name": "a hybrid functional, starting from the crystal as relaxed in r²SCAN+rVV10", "program": "dft", "settings": {"hybrid": "r2SCAN0"}, "run_in": "r²SCAN0", "as_run": ["The DFT code calculated the crystal as relaxed in r²SCAN+rVV10, with no atom moved, in r²SCAN0, which has 25% exact exchange at every range, with the rest of exchange and correlation from r²SCAN."], "in_general": "Bands and any moments are made self-consistent in the hybrid from the ground state's magnetic order, with atoms held and without spin–orbit coupling. The less a crystal screens, the more exact exchange it needs. In our tests against 125 nonmagnetic solids' measured gaps, HSE06 was mostly nearer where PBE0 gave under 5 eV, which averaged 0.5 too wide. PBE0 was nearer above. Beyond 6.5 eV both fell short. The DFT code gives the levels and the moments, and our own scripts find the band edges among them.", "caveats": ["Spin–orbit coupling, which is left out, may narrow this gap. In our tests on 207 iodides, pooled over methods from PBE and r²SCAN to hybrids and G₀W₀, it took 0.2 eV off the gap in the median, and up to 0.5."]}, "notes": ["The DFT code calculated the crystal as relaxed in r²SCAN+rVV10, with no atom moved, in r²SCAN0, which has 25% exact exchange at every range, with the rest of exchange and correlation from r²SCAN."], "values": {"band_gap_by_r²SCAN0_in_eV": 1.58}, "structure": {"cell": {"a": 11.613}, "sites": [["Cs", "8c", 0.25, 0.25, 0.25], ["Sn", "4a", 0, 0, 0], ["I", "24e", 0.2474, 0, 0]], "relaxed_in": "r²SCAN+rVV10", "starting_structure": "a measured one from the Crystallography Open Database"}, "notes_on_the_results": {"notes": ["Band gap (r²SCAN0): 1.58 eV, direct, at Γ. Spin–orbit coupling, which is left out, may narrow this gap. In our tests on 207 iodides, pooled over methods from PBE and r²SCAN to hybrids and G₀W₀, it took 0.2 eV off the gap in the median, and up to 0.5. r²SCAN+rVV10's own gap is 0.26 eV, and direct."]}, "run_times": {"this_calculation": ["r²SCAN0 single point (9 atoms, 4×4×4 k-mesh): 28 s on 16 vCPUs (Intel Xeon).", "r²SCAN0 single point with band energies (9 atoms, 4×4×4 k-mesh, bands at 2 k-points): 79 s on 16 vCPUs (Intel Xeon).", "Together these used 29 vCPU-minutes."]}}